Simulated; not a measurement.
{"formula": "Yb3Pd", "space_group": "Pnma", "property": "dilute substitutional solute", "of": {"solute": "As"}, "method": {"name": "r²SCAN supercell, relaxed in a fixed cell and corrected for its strain", "program": "dft", "known_error": "In pure non-magnetic metals, plain r²SCAN missed 22 measured heats of solution by 0.13 eV on average and up to 0.5, 32 changes of volume by 0.6 Å³ and up to 3.8, with transition metals' the worst, and 18 bindings with a vacancy by 0.07 eV and up to 0.2, and all three heats at saturation were 0.3 to 0.7 eV too high; no compound was checked."}, "notes": ["One atom of As took the place of one of Pd or Yb in a supercell of 48 atoms that repeats every 9.8 Å, and the atoms were relaxed in the fixed cell. Each of three unlike sites was calculated.", "An element's sites are numbered in the order in which the structure lists them.", "The values leave out spin–orbit coupling.", "The remaining notes are on the crystal's structure and ground state.", "r²SCAN binds trivalent Yb too weakly, by about 0.6 eV for each Yb atom beyond its usual error, and divalent YbCl₂ by 0.4, in our tests against measurement. It also puts Yb's filled 4f levels too high, which narrows the gap of a compound of divalent Yb or closes it."], "caution": "The crystal's structure or ground state is in some doubt; see the notes after the results.", "structure": {"cell": {"a": 7.525, "b": 9.383, "c": 6.346}, "sites": [["Yb", "4c", 0.0349, 0.25, 0.1334], ["Yb", "8d", 0.1757, 0.0616, 0.6583], ["Pd", "4c", 0.3799, 0.25, 0.9462]], "relaxed_in": "r²SCAN", "starting_structure": "a calculated one from the Materials Project"}, "values": {"replaces": "Pd", "heat_of_solution_from_its_element_eV": -2.97, "chemical_potential_of_the_replaced_atom_for_that_heat_from_its_element_eV": -2.06, "heat_of_solution_at_saturation_eV": 0.55, "change_of_volume_Å3_per_solute_atom": 2.4}, "ground_state": {"method": "r²SCAN", "program": "dft", "energy_above_hull_meV_per_atom": 0, "magnetic_order": "none"}, "notes_on_the_results": {"notes": ["Its heat of solution on Pd is −2.97 eV, counted from black As (space group Cmce, not its usual form), so dissolving it gives off heat. That is for the growth of the host that favours the solute most, with a chemical potential, counted from the element at 0 K, of −2.06 eV for Pd, in equilibrium with elemental Yb. The heat would be −0.92 eV on Yb2 and −0.54 eV on Yb1, in the growth that favours each. So those differences needn't be site preferences. The As prefers the site of Pd to that of Yb2 by 2.10 eV where the host is grown poorest in Pd, and the site of Pd to that of Yb2 by 1.92 eV where it is poorest in Yb. At saturation the heat on Pd is 0.55 eV, with chemical potentials, counted from the elements at 0 K, of −3.52 eV for As and −2.06 eV for Pd, in equilibrium with elemental Yb and solid Yb₄As₃ from the Materials Project. The higher the heat at saturation, the less dissolves.", "With the As on Pd, relaxing moves the nearest atoms: 8 Yb by 0.01 Å outwards on average. The As ends 0.04 Å off the site, and as nearest neighbours has 8 Yb at 2.92 to 3.25 Å. By the cell's stress and the host's bulk modulus, each atom of As would swell the crystal by 2.4 Å³, or 8% of a mean atom's volume. This state has no moments, and no run started with one on the solute.", "On Yb2 the As would change the volume by −14.1 Å³, ends 0.99 Å off the site, and has 1 Pd at 2.74 Å and 5 Yb at 3.00 to 3.13 Å. On Yb1 it would change the volume by −10.4 Å³, ends 0.95 Å off the site, and has 1 Pd at 2.68 Å and 5 Yb at 3.02 to 3.12 Å.", "No site between the atoms was calculated. Each cell was relaxed again after the As had been pushed 0.3 Å off its place, so that no symmetry could hold it. That gained no more than 0.02 eV. A lower form may still have been missed. Zero-point motion and the entropy of vibrations are left out.", "The remaining notes are on the crystal's structure and ground state.", "Spin–orbit coupling takes the ground state's density of states at the Fermi level from 0.89 to 5.93 per eV per atom. So large a change may come from a sharp peak, and is then unreliable."]}, "run_times": {"this_property": ["Choice of a supercell: 2 s on 16 vCPUs (AMD EPYC).", "r²SCAN single point, 9 runs: from 3.6 min (16 atoms, 360 k-points) to 22 min (48 atoms, 18 k-points, spin-polarised) on 16 vCPUs (Intel Xeon), summing to 92 min.", "r²SCAN relaxation in a fixed cell, 9 runs (48 atoms, 18 k-points): from 68 s (3 steps) to 8.5 min (8 steps) on 16 vCPUs, summing to 38 min.", "Together these used 35 vCPU-hours.", "Its runs, timed or not, include those on the perfect crystal, but not any shared ones behind its elements' energies and its competing phases."]}}